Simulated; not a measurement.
{"step": "C2* → 2 C*", "face": "Ir(111)", "about": "Part of a network of reactions for the thermal atomic layer deposition of Ir on itself. The slab was cut from the crystal at rev-vdW-DF2's lattice (a = 3.859 Å), and is 11.1 Å thick, with its lowest 67% of atoms held. In rev-vdW-DF2's tests of this slab with Cl, CO and an adatom, a finer k-mesh than the energies' moved an energy of adsorption by up to 0.02 eV (1.0%), a wider cell (where the site was the same) by 0.05 eV (2.3%), and more held layers by 0.06 eV (2.9%), where the percentages are of those energies' mean size.", "method": "Plane-wave PAW DFT in our DFT code. rev-vdW-DF2 made the structures and vibrations, from starts that learned potentials proposed, and r²SCAN+rVV10, optB88-vdW and RPBE are single points on those structures. optB88-vdW is close kin to rev-vdW-DF2, so their agreement shows little, and RPBE has no dispersion, so it binds large fragments too weakly. A star marks what is adsorbed. Each fragment is alone in its cell on a clean face, where a film that grows is crowded and rough. Energies are electronic, with no zero-point energy unless they say so. The slab is Ir96, with its lowest 64 atoms held, in a cell of 1.03 nm² by 25 Å, with a dipole correction. Its k-mesh is 2×2 shifted for structures and 3×3 shifted for energies, which are extrapolated from a Gaussian smearing of 0.2 eV. Each energy had a search for lower electronic states. rev-vdW-DF2's also tested for a magnet, and the other methods have spin only where it found one. Wavenumbers are with the slab held still, so by the reduced mass the stretch of a bond to one of its atoms is too low, by up to about half where that atom is much the lighter. Reactants and products are each at their lowest found, and apart, from runs that aren't among those timed here. Atoms count as bonded within 1.22 times the sum of their covalent radii plus 0.1 Å, and hollows of different stacking aren't told apart.", "search": "The learned potential PET-MAD began 18 scans and 40 guesses with the bonds half made, and refined the lowest, which it also tried at 24 other places. Another learned potential climbed from 32 copies of the lowest tops. DFT tried 1 of the lowest paths, and a lower one may exist. Moves between sites and conformers are taken to be faster than the step. One calculator jumped between all these structures, which is the likely cause of any warning on its trajectory's energy.", "known_errors": ["Against 15 barriers of small molecules on Ru, Rh, Ir and NiAl, derived from measurements (three are those of functionals that match molecular beams, one of them RPBE), the mean absolute error was 0.41 eV (46% of the mean size) in rev-vdW-DF2, 0.50 (55%) in r²SCAN+rVV10, 0.35 (39%) in optB88-vdW and 0.16 (18%) in RPBE. On average rev-vdW-DF2 put the 7 from the gas 0.56 eV (77%) too low, the 5 splittings on the surface 0.29 eV (31%) too low and the 3 recombinations 0.28 eV (22%) too high. In rev-vdW-DF2, 29 differences between them of over 0.2 eV (0.87 on average) were 58% off, and 86% had the right sign. So rev-vdW-DF2 missed our pass mark (0.2 eV and 25%, with differences under 50% off and 85% right in sign). RPBE met it. Trends between faces are barely tested. No measured case had a halogen, a precursor or a large ligand, or was on Mo or a silicide.", "No measured case had B, Si, P, a bare cluster or a C–C scission, and the error in an energy of formation grows with each atom.", "A random 162 steps were searched again on PET-MAD alone, about three times as hard and from another seed. In rev-vdW-DF2 its top was over 0.1 eV lower (about 14% of a typical barrier) in 24, and that much higher in 11. Only 10 of the lower ones were converged saddles that lead to the products, and those were at most 0.5 eV lower.", "As a test of the program alone, VASP made r²SCAN+rVV10 single points on the same structures for 1099 steps of smaller fragments without spin. Its barriers differed from our DFT code's by a mean 0.004 eV (0.6% of their mean size), and by at most 0.03."], "outcome": "The top is a saddle that was converged on DFT's forces, with a negative curvature along its mode. DFT relaxations from its two sides gave the structures before and after it. Those could stop at 0.05 eV/Å, so either may be a shelf and no true minimum. The C–C distance is already 2.10 Å in the minimum before this saddle, which is past what counts as a bond. DFT also followed that first stretch, and its top lies 0.09 eV lower in rev-vdW-DF2, though that is no converged saddle.", "top_above_the_reactants_eV": {"rev-vdW-DF2": 0.96, "r²SCAN+rVV10": 0.96, "optB88-vdW": 0.94, "RPBE": 0.97, "range": "0.03 eV, 3% of their mean size (0.02 eV without RPBE)"}, "reaction_energy_eV": {"rev-vdW-DF2": -0.94, "r²SCAN+rVV10": -1.07, "optB88-vdW": -0.92, "RPBE": -0.87, "range": "0.20 eV, 21% of their mean size (0.15 eV without RPBE)", "signs": "agree"}, "rates": {"about": "By transition-state theory, at kT/h over the highest in free energy of the top and the two sides, with no tunnelling, diffusion or count of equivalent paths. Where two fragments meet, a constant is per site, and is to be multiplied by both coverages. The adsorbate's atoms vibrate harmonically on a rigid slab, with imaginary modes and those under 50 cm⁻¹ raised to that, which understates the entropy of what is loosely bound.", "°C": [200, 300, 400], "forward": {"rev-vdW-DF2_zero_point_change_to_the_top_eV": -0.03, "rev-vdW-DF2_prefactor_over_the_top_at_300_°C_per_s": "5.5e+12", "log10_rate_constant_per_s": {"rev-vdW-DF2": [2.8, 4.6, 5.8], "r²SCAN+rVV10": [2.8, 4.5, 5.8], "optB88-vdW": [3.0, 4.7, 5.9], "RPBE": [2.7, 4.4, 5.7], "range": [0.3, 0.3, 0.2], "range_without_RPBE": [0.2, 0.2, 0.1]}}, "backward": {"rev-vdW-DF2_zero_point_change_to_the_top_eV": -0.04, "rev-vdW-DF2_prefactor_over_the_top_at_300_°C_per_s": "1.1e+13", "log10_rate_constant_per_s": {"rev-vdW-DF2": [-6.9, -3.3, -0.9], "r²SCAN+rVV10": [-8.3, -4.5, -1.9], "optB88-vdW": [-6.5, -3.0, -0.6], "RPBE": [-6.3, -2.9, -0.5], "range": [2.0, 1.6, 1.4], "range_without_RPBE": [1.8, 1.5, 1.3]}}}, "in_rev-vdW-DF2": {"apart": {"C2*": "C to 3 Ir (×2)", "C*": "C to 3 Ir"}, "along_the_path": {"before": {"eV_against_the_top_on_the_structures_mesh": -0.1, "parting_C1–C2_Å": 2.1, "bonded": "C to 3 Ir (×2)"}, "top": {"eV_against_the_top_on_the_structures_mesh": 0.0, "parting_C1–C2_Å": 2.25, "bonded": "C to 3 Ir (×2)"}, "after": {"eV_against_the_top_on_the_structures_mesh": -1.48, "parting_C1–C2_Å": 3.0, "bonded": "C to 3 Ir (×2)"}}, "at_the_top": {"bonds_to_the_slab_Å": {"C1–Ir(s)": [1.87, 1.95, 2.07], "C2–Ir(s)": [1.83, 1.96, 2.37]}, "bader_charge_e": -0.74, "bader_charges_e": {"C1": -0.39, "C2": -0.35}, "work_function_eV": {"clean": 5.75, "with_it": 5.81}, "d_band_centre_of_the_bonded_atoms_when_clean_eV": -2.13, "largest_move_of_a_slab_atom_Å": 0.24, "wavenumbers_cm-1": "232i 338 495 531 624 686", "structure_Å": "C1 0.00 0.00 1.18; C2 -1.69 1.48 1.29; Ir(s) -1.57 -0.60 0.18; Ir(s) 1.34 -0.65 0.05; Ir(s) -0.09 1.83 0.22; Ir(s) -3.04 1.83 0.09"}}, "run_times": ["a search for a fragment's poses with the learned potential PET-MAD (98 atoms): 141 s on 16 vCPUs (AMD EPYC).", "a search for a step's saddles with the learned potential PET-MAD, 2 runs (98 atoms): 246 to 669 s each on 16 vCPUs (AMD EPYC).", "rev-vdW-DF2 search for a saddle and its ends in our DFT code, with the learned potential PET-MAD choosing the steps, 2 runs (98 atoms): 456 to 1,162 s each on 16 vCPUs (AMD EPYC).", "rev-vdW-DF2 relaxation of a slab in our DFT code (96 atoms): 58 s on 16 vCPUs (AMD EPYC).", "rev-vdW-DF2 single point on a slab in our DFT code, with a search for lower electronic states, 3 runs (96 to 98 atoms): 31 to 459 s each on 16 vCPUs (AMD EPYC).", "r²SCAN+rVV10 single point on a slab in our DFT code, with a search for lower electronic states, 2 runs (96 to 98 atoms): 200 to 256 s each on 16 vCPUs (AMD EPYC).", "optB88-vdW single point on a slab in our DFT code, with a search for lower electronic states, 2 runs (96 to 98 atoms): 49 to 78 s each on 16 vCPUs (AMD EPYC).", "RPBE single point on a slab in our DFT code, with a search for lower electronic states, 2 runs (96 to 98 atoms): 44 to 59 s each on 16 vCPUs (AMD EPYC).", "searches for saddles and their ends with a learned potential, and not DFT (98 atoms): 18 s on one shared H100.", "rev-vdW-DF2 force constants of an adsorbate by finite differences in our DFT code (98 atoms): 258 s on 16 vCPUs (AMD EPYC)."]}